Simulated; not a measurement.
{"material": "amorphous Ge₄₄Te₅₆ oxide", "family": "optical oxide films and glasses", "design": {"base": "Te", "second": "Ge", "second_percent": 44, "third": null, "third_percent": 0, "fourth": null, "fourth_percent": 0}, "nominal_atomic_percent": {"Ge": 14.67, "O": 66.67, "Te": 18.67}, "method": "One cell of this glass, which learned potentials quenched from the melt and DFT then relaxed. One cell's values scatter about the glass's. Springs kept the hot anions from pairing. So fast a quench leaves more disorder than a real glass has, and the composition may really crystallise or unmix. VASP then calculated the cells in r²SCAN+rVV10 at one k-point, without spin. A cell counts as relaxed if no force is over 0.15 eV/Å. A learned potential proposes how the ions follow a strain or a field, and directions in which it slides are pinned. That can leave one cell's modulus a fifth too high. The moduli are Voigt's averages, an upper bound. Neighbours are counted within 1.32 times the cation's usual distance to its three nearest anions, and their means are over the cations. The mean bond length averages each kind of bond's median. The formation energy is from the elements' crystals and molecules, whose runs had their own cutoff and k-meshes, with no correction. The electrons' responses are plain r²SCAN's. The spectrum is of independent electrons on a finer mesh, with the empty bands raised by HSE06's shift. Tauc's line is fitted where α is 30,000 to 200,000 per cm, and no gap is given where it ends well below the cells' lowest transitions. The index is at 633 nm, from ε∞ in a finite field, with that spectrum's dispersion.", "check_against_measurements": {"summary": "Against measurements on dense films and bulk glasses of oxides and oxynitrides, this method's mean error, and its root-mean-square error in a change, were: density 1% low and 5% (45 cases); Young's modulus 18% low and 21% (29 cases); index 1% high and 3% (34 cases); dielectric constant κ 3% low and 37% (76 cases); Tauc gap 13% low and 23% (31 cases, and 1 with no value). Over amorphous materials of all sorts, they were 1% high and 2% for 50 bond lengths, and 1% high and 13% for 53 coordination numbers. No formation energy or thermal conductivity was compared.", "properties": {"density": {"bar": "met", "least_change_taken_as_resolved": "12%"}, "Young's modulus": {"bar": "missed, with an error in a change of 21% (23% among films), against a bar of 11% and 64% for predicting no change", "least_change_taken_as_resolved": "26%"}, "refractive index": {"bar": "missed, with an error in a change of 4.1% among films, against a bar of 3.5% and 19% for predicting no change", "least_change_taken_as_resolved": "7%"}, "dielectric constant κ": {"bar": "missed, with an error in a change of 37% (45% among films), against a bar of 15% and 90% for predicting no change", "least_change_taken_as_resolved": "57%"}, "Tauc gap": {"bar": "missed, with an error in a change of 23%, against a bar of 9% and 39% for predicting no change", "least_change_taken_as_resolved": "26%"}, "mean bond length": {"bar": "missed, with an error in a change of 2.7% among films, against a bar of 2% and 22% for predicting no change", "least_change_taken_as_resolved": "4%"}, "mean coordination number": {"bar": "missed, with an error in a change of 13% (15% among films), against a bar of 10% and 69% for predicting no change", "least_change_taken_as_resolved": "17%"}}}, "atoms_in_the_cell": {"Ge": 15, "O": 68, "Te": 19}, "density_g_per_cm3": 4.829, "youngs_modulus_gpa": 44.162, "mean_coordination": 4.176, "mean_bond_length_angstrom": 1.87, "formation_energy_ev_per_atom": -1.37, "static_dielectric_constant": 10.902, "refractive_index": 1.94, "tauc_gap_ev": 4.015, "bulk_modulus_gpa": 28.074, "shear_modulus_gpa": 17.838, "electronic_dielectric_constant": 3.603, "hse06_gap_between_levels_at_gamma_ev": 4.152, "failures": [], "structure_from_the_learned_potential": {"cubic_cell_side_angstrom": 11.574, "positions_angstrom": {"Ge": [[5.491, 0.768, 0.1], [10.638, 5.318, 5.839], [9.927, 1.03, 9.336], [9.222, 3.976, 2.431], [2.284, 7.521, 11.297], [6.475, 4.51, 4.576], [4.842, 11.05, 8.888], [2.585, 3.647, 0.243], [0.468, 2.599, 4.51], [10.856, 9.695, 8.281], [2.044, 10.123, 9.584], [7.408, 1.739, 3.712], [2.912, 11.188, 5.05], [8.102, 10.919, 11.063], [0.636, 1.12, 11.255]], "O": [[1.611, 3.453, 3.424], [5.583, 0.988, 8.397], [5.832, 4.996, 10.085], [2.664, 4.845, 6.154], [1.662, 4.972, 0.973], [1.442, 5.978, 8.401], [11.186, 9.266, 1.563], [7.882, 9.544, 3.169], [1.294, 11.088, 10.8], [4.09, 3.791, 1.164], [1.048, 1.849, 9.602], [2.938, 0.494, 3.493], [0.18, 4.469, 10.231], [8.908, 2.333, 2.986], [7.31, 7.273, 8.863], [0.426, 6.39, 5.614], [4.048, 9.824, 5.031], [3.704, 0.812, 6.035], [1.689, 10.02, 3.13], [6.363, 2.567, 2.349], [9.139, 6.112, 5.494], [5.0, 4.558, 3.623], [7.724, 6.812, 1.717], [7.332, 9.45, 10.472], [9.667, 8.828, 9.21], [8.386, 0.186, 9.536], [4.216, 9.763, 2.268], [5.371, 2.332, 10.866], [0.656, 7.187, 10.884], [1.827, 2.124, 0.591], [7.103, 0.288, 0.566], [1.398, 10.695, 5.782], [9.981, 5.642, 2.76], [6.115, 4.998, 6.29], [9.592, 10.5, 0.211], [2.124, 7.952, 1.424], [0.898, 9.158, 8.676], [10.913, 11.45, 8.464], [6.801, 2.804, 5.017], [2.841, 3.876, 10.11], [3.241, 2.719, 7.923], [8.409, 4.159, 0.858], [10.464, 1.424, 10.947], [9.1, 4.876, 9.68], [5.681, 9.634, 8.321], [9.903, 2.394, 8.226], [0.248, 0.381, 1.365], [7.925, 4.821, 3.551], [6.23, 0.32, 3.628], [10.592, 9.458, 6.576], [10.544, 4.772, 7.488], [2.969, 8.91, 10.459], [9.983, 6.387, 11.522], [4.357, 7.249, 5.599], [4.642, 6.527, 8.06], [3.146, 10.886, 8.458], [6.667, 6.69, 4.459], [10.969, 3.544, 1.946], [8.466, 0.429, 4.679], [4.799, 11.102, 10.663], [10.813, 9.991, 4.024], [3.526, 6.329, 10.952], [11.504, 1.05, 4.05], [2.489, 7.664, 3.964], [4.402, 0.939, 1.444], [10.837, 3.872, 4.793], [7.489, 2.802, 9.195], [1.425, 2.351, 5.976]], "Te": [[11.089, 11.122, 5.494], [2.068, 6.521, 6.717], [5.978, 6.916, 6.479], [7.229, 10.533, 4.558], [10.995, 6.186, 9.8], [0.822, 8.37, 2.828], [5.6, 2.866, 9.062], [3.305, 2.765, 6.08], [8.135, 5.87, 0.08], [4.535, 2.825, 2.742], [7.692, 9.085, 8.61], [8.513, 6.832, 3.609], [10.335, 10.952, 1.966], [1.368, 3.559, 8.864], [8.756, 3.939, 8.098], [4.235, 8.338, 3.796], [0.591, 4.885, 2.542], [5.195, 6.724, 9.904], [2.88, 11.043, 1.855]]}}, "structure_relaxed_by_dft": {"cubic_cell_side_angstrom": 11.653, "positions_angstrom": {"Ge": [[5.583, 0.753, 0.118], [10.744, 5.266, 5.788], [10.022, 1.023, 9.384], [9.302, 3.936, 2.34], [2.329, 7.581, 11.304], [6.508, 4.673, 4.624], [4.892, 11.123, 8.984], [2.669, 3.628, 0.234], [0.491, 2.541, 4.461], [10.94, 9.737, 8.32], [2.07, 10.194, 9.601], [7.431, 1.849, 3.765], [2.771, 11.302, 5.032], [8.224, 10.993, 11.158], [0.695, 1.107, 11.297]], "O": [[1.614, 3.383, 3.336], [5.641, 0.995, 8.486], [5.854, 5.025, 10.107], [2.713, 4.874, 6.2], [1.698, 4.924, 0.957], [1.454, 6.019, 8.411], [11.47, 9.352, 1.541], [6.651, 9.568, 4.571], [1.323, 11.149, 10.835], [4.169, 3.797, 1.157], [1.075, 1.856, 9.63], [2.872, 0.585, 3.49], [0.233, 4.471, 10.268], [8.967, 2.319, 2.974], [7.348, 7.364, 8.95], [0.45, 6.37, 5.622], [3.988, 10.011, 5.113], [3.613, 0.82, 6.048], [1.76, 10.131, 3.17], [6.428, 2.595, 2.345], [9.249, 6.045, 5.373], [5.026, 4.524, 3.66], [7.892, 6.82, 1.58], [7.425, 9.54, 10.546], [9.745, 8.863, 9.256], [8.469, 0.205, 9.637], [4.32, 9.98, 2.381], [5.527, 2.326, 10.966], [0.689, 7.181, 10.975], [1.941, 2.071, 0.531], [7.195, 0.242, 0.602], [1.273, 10.841, 5.829], [10.063, 5.625, 2.729], [5.986, 5.037, 6.385], [9.723, 10.51, 0.198], [2.276, 8.079, 1.35], [0.915, 9.221, 8.701], [10.976, 11.499, 8.499], [7.034, 3.017, 5.078], [2.905, 3.854, 10.164], [3.238, 2.692, 7.95], [8.525, 4.138, 0.746], [10.593, 1.406, 10.988], [9.225, 4.863, 9.629], [5.761, 9.735, 8.386], [9.948, 2.359, 8.242], [0.3, 0.405, 1.341], [7.922, 4.844, 3.375], [5.904, 0.718, 3.991], [10.673, 9.48, 6.61], [10.635, 4.703, 7.432], [3.005, 8.947, 10.432], [10.114, 6.312, 11.546], [4.456, 7.446, 5.672], [4.67, 6.651, 8.152], [3.197, 10.992, 8.527], [6.748, 6.54, 4.551], [11.057, 3.535, 1.857], [8.226, 0.419, 4.72], [4.856, 11.177, 10.763], [10.877, 10.013, 4.012], [3.53, 6.347, 10.936], [11.543, 0.997, 4.064], [2.679, 7.837, 3.917], [4.493, 0.932, 1.469], [10.97, 3.87, 4.682], [7.534, 2.835, 9.203], [1.421, 2.402, 5.96]], "Te": [[11.035, 11.123, 5.49], [2.072, 6.535, 6.725], [5.995, 6.941, 6.596], [6.589, 11.231, 5.361], [11.14, 6.176, 9.854], [1.059, 8.411, 2.818], [5.66, 2.866, 9.159], [3.303, 2.764, 6.11], [8.257, 5.845, 11.628], [4.602, 2.845, 2.757], [7.771, 9.152, 8.698], [8.587, 6.716, 3.54], [10.54, 10.966, 1.926], [1.445, 3.551, 8.914], [8.844, 3.918, 8.076], [4.467, 8.569, 3.906], [0.607, 4.834, 2.505], [5.231, 6.757, 9.994], [2.957, 11.177, 1.884]]}}, "run_times": ["melt and quench on the learned potential PET-MAD-S 1.6 (with VASP's single points, to correct its pressure), 6 runs (102 atoms): 8,088 to 11,923 s each on 4 vCPUs (AMD EPYC).", "r²SCAN+rVV10 relaxation in VASP, 6 runs (102 atoms): 721 to 1,870 s each on 16 vCPUs (AMD EPYC, Intel Xeon).", "r²SCAN response to a field in VASP, 4 runs (102 atoms): 2,164 to 2,765 s each on 16 vCPUs (AMD EPYC).", "r²SCAN+rVV10 force constants in VASP, 4 runs (102 atoms): 874 to 1,802 s each on 16 vCPUs (AMD EPYC, Intel Xeon).", "r²SCAN+rVV10 elastic constants in VASP, 6 runs (102 atoms): 2,130 to 4,126 s each on 16 vCPUs (AMD EPYC).", "HSE06 levels in VASP, 4 runs (102 atoms): 260 to 365 s each on 16 vCPUs (AMD EPYC, Intel Xeon).", "r²SCAN optical spectrum in VASP, 4 runs (102 atoms): 451 to 1,703 s each on 16 vCPUs (AMD EPYC, Intel Xeon).", "r²SCAN response to a field in VASP (again, by damped steps, as the Born charges had missed their sum rule) (102 atoms): 5,111 s on 16 vCPUs (AMD EPYC)."]}